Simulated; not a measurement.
{"formula": "Gd2Ru2O7", "space_group": "Fd-3m", "property": "pair of antisites", "of": {"defect": "Gd and Ru on each other's sites", "charge": 0}, "method": {"name": "r²SCAN supercell, relaxed in a fixed cell", "program": "dft", "known_error": "It wasn't checked against measurement; in seven tests a larger cell changed it by up to 0.34 eV, and may change it by more where the two atoms aren't neighbours or leave their sites."}, "notes": ["Two nearby atoms of unlike elements, from among Gd and Ru, were exchanged in an antiferromagnetic supercell of 88 atoms that repeats every 10.2 Å, and all atoms were relaxed in the fixed cell.", "Only the neutral defect was calculated, though in a crystal with a gap a charged one may cost less.", "The remaining notes are on the crystal's structure and ground state.", "r²SCAN can choose the wrong magnetic order, or give one to a crystal that really has none."], "caution": "The crystal's structure or ground state is in some doubt; see the notes after the results.", "structure": {"origin_choice": 2, "cell": {"a": 10.233}, "sites": [["Gd", "16c", 0, 0, 0], ["Ru", "16d", 0.5, 0.5, 0.5], ["O", "8a", 0.125, 0.125, 0.125], ["O", "48f", 0.416, 0.125, 0.125]], "relaxed_in": "r²SCAN", "starting_structure": "a calculated one from the Materials Project"}, "values": {"energy_to_exchange_two_nearby_atoms_eV": 3.28}, "ground_state": {"method": "r²SCAN", "program": "dft", "energy_above_hull_meV_per_atom": 0, "magnetic_order": "antiferromagnetic", "kind_of_order_is_decided_in_this_method": false}, "notes_on_the_results": {"notes": ["The cheapest pair is Gd–Ru (3.62 Å), whose exchange takes 3.28 eV.", "The mean distance to the atoms that were nearest to each site goes from 2.34 to 2.06 Å with Ru on Gd's site (4 O, which end at 1.97 to 2.15 Å) and from 2.00 to 2.25 Å with Gd on Ru's site (6 O). The distances that shorten by 0.4 Å or more, to under 3.6 Å, are 2 O–Ru from 2.50 to 2.09 Å, 4 O–O from 3.64 to 3.10 Å and 2 O–O from 4.21 to 3.42 Å.", "The exchanged atoms' moments: Ru +1.2 μB, against −1.2 on its own site; Gd −6.8 μB, against −6.8 on its own site. Each is counted in a sphere whose size follows the atom's shortest bond, so part of a change can come from that. It has a net moment of 4.00 μB. The crystal's gap in r²SCAN is 0.13 eV, and the swap leaves no level deep in it, and no free electrons or holes.", "A learned potential (PET-OMat) gave DFT its first guesses, and found no other low minimum by pushing the atoms around this pair, leaving aside any in which it goes back. Also relaxed: another Gd–Ru (3.62 Å), 0.03 eV higher; Gd–Ru (3.61 Å), 0.12 eV higher.", "The remaining notes are on the crystal's structure and ground state.", "The magnetic order is undecided, since the states that were compared may fill their orbitals differently.", "In its magnetic order, a distortion shifts atoms by up to 0.02 Å, which is averaged out in the structure that is given.", "Without a U, the gap in r²SCAN of a compound with moments on an open d shell can be several times too narrow.", "The ground state leaves out spin–orbit coupling, which is strong on Ru, and can change or remove the moments, and with them the order and any gap."]}, "run_times": {"this_property": ["The learned potential PET-OMat, relaxations of a supercell with an antisite pair (88 atoms, 3 defect positions): 44 s on 16 vCPUs (Intel Xeon).", "r²SCAN relaxation in a fixed cell, 5 runs (88 atoms, 16 k-points, spin-polarised): from 2.6 min (5 steps) to 7.1 min (8 steps) on 16 vCPUs (AMD EPYC), summing to 20 min.", "r²SCAN single point, 12 runs (88 atoms, spin-polarised): from 1.9 min (16 k-points) to 6.0 min (36 k-points) on 16 vCPUs (AMD EPYC), summing to 36 min.", "r²SCAN single point, 2 runs (44 atoms, spin-polarised): 65 s (32 k-points) and 98 s (72 k-points) on 4 vCPUs (Intel Xeon).", "Together these used 15 vCPU-hours.", "Its runs, timed or not, include those on the perfect crystal."]}}